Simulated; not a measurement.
{"material": "monolayer ZrS₃ on IrTe₂", "family": "contacts to monolayer semiconductors", "design": {"channel": "ZrS3", "contact": "IrTe2", "face": null}, "system": "monolayer ZrS₃ on IrTe₂", "channel": "ZrS₃", "contact": "IrTe₂", "contact_structure": "1T", "contact_face": "(0001)", "method": "One unstrained sheet on a slab of the contact, relaxed in r²SCAN+rVV10 by our DFT code, with 0.1 eV of Gaussian smearing, from a structure that the learned potential PET-MAD had chosen and relaxed. The Fermi level and the electrostatic potential are from r²SCAN+rVV10 single points in our DFT code. The work of separation is from r²SCAN+rVV10 single points on the whole and its two parts, in our DFT code. The free sheet's HSE06 band edges, from our DFT code, with corrections for spin–orbit coupling and the k-mesh from r²SCAN+rVV10 in VASP 6.6.1 (our patched build), are placed by the electrostatic potential at the sheet's innermost atoms. The values are the cells' weighted mean. The contact's top face has distorted and its underside hasn't, so the change in the vacuum level is counted from that top face, with the sheet removed and the contact's atoms left in place. That face's work function is from a single point on each bare slab, in r²SCAN+rVV10 in our DFT code, and wasn't checked against experiment.", "check_against_measurements": {"summary": "Against published spectra of 18 monolayers on clean conductors (such as those of Bruix et al.), hole barriers were 0.20 eV off (root mean square, and 0.64 at worst), and the change from one channel to another 0.13 eV off, while three monolayer transistors' electron barriers (Xing et al. and Liu et al.) were 0.16 to 0.63 eV under the calculated ones. The change from one contact to another is much less sure: in those spectra it was 0.23 eV off, no better than predicting no change (0.20), and in devices, mostly of thicker flakes that were calculated as one sheet, it was 0.34 eV off against 0.42, a gain that rests on one laboratory's series, with only 5 of 14 large calculated changes measured at half their size or more. One more measured contact gave no result, as its relaxation didn't settle. A later comparison, with one spectrum each of MoSSe, WSSe, PtTe₂, phosphorene, arsenene and PbI₂ (such as that of Sakano et al.), was worse: their hole barriers were 0.38 eV off (0.73 for phosphorene), and a change of channel 0.41 eV, against 0.73 for predicting none. Beyond those, only the dichalcogenides of Mo and W, PtSe₂, InSe and GaSe were compared. The other properties, the metallic compounds and most of the other contacts weren't.", "properties": {"electron barrier": {"bar": "missed, with an error of 0.23 eV in a change of contact in spectra, against 0.20 for predicting no change, though it met the bar in devices and, over all the spectra, for a change of channel", "least_change_taken_as_resolved": "0.45 eV"}, "hole barrier": {"bar": "missed, with an error of 0.23 eV in a change of contact in spectra, against 0.20 for predicting no change, though it met the bar in devices and, over all the spectra, for a change of channel", "least_change_taken_as_resolved": "0.45 eV"}}, "failed": {"a barrier's change between two contacts, against spectra": "an error in a change of 0.23 eV, against a bar of 0.40 and 0.20 for predicting no change, though it beat that against devices"}}, "limits": "This is an ideal, clean and static contact to an undoped sheet, unlike a metal that is evaporated straight onto one. The free sheet's edges are moved rigidly, which leaves out the contact's screening of the gap and the mixing of their states. Barriers read from transistors can be far lower. Only pure Fe, Co and Ni have spin, and no charge density wave is looked for, though a contact's free top layer can relax into one. The sheet can shift one thin slab's work function by up to about 0.3 eV.", "definitions": "The electron barrier is the sheet's conduction edge less the Fermi level, and the hole barrier the Fermi level less its valence edge. The spacing is between the two facing planes of atoms. The work of separation parts the two without letting either relax.", "free_sheet": {"structure": "ZrSe₃ type", "lattice_A": [3.635, 5.155], "ionisation_energy_eV": 6.634, "electron_affinity_eV": 4.61}, "values": {"electron_barrier_eV": 0.406, "hole_barrier_eV": 1.618, "work_function_of_slab_underside_eV": 5.17, "work_function_of_bare_top_face_eV": 4.948, "vacuum_level_change_on_adding_sheet_eV": 0.061, "rigid_work_of_separation_J_per_m2": 0.29, "spacing_between_outer_planes_A": 3.424}, "cells": [{"contact_thickness": "2 layers", "contact_strains": [0.0059, -0.0116], "area_A2": 187.36, "weight": 1, "values": {"electron_barrier_eV": 0.406, "hole_barrier_eV": 1.618, "work_function_of_slab_underside_eV": 5.17, "work_function_of_bare_top_face_eV": 4.948, "vacuum_level_change_on_adding_sheet_eV": 0.061, "rigid_work_of_separation_J_per_m2": 0.29, "spacing_between_outer_planes_A": 3.424}, "largest_force_eV_per_A": 0.019, "structure_from_learned_potential": {"cell_A": [[0.0, 10.31, 0.0], [-18.173, 0.0, 0.0], [0.0, 0.0, 31.572]], "symbols": ["Zr", "Zr", "S", "S", "S", "S", "S", "S", "Zr", "Zr", "S", "S", "S", "S", "S", "S", "Zr", "Zr", "S", "S", "S", "S", "S", "S", "Zr", "Zr", "S", "S", "S", "S", "S", "S", "Zr", "Zr", "S", "S", "S", "S", "S", "S", "Zr", "Zr", "S", "S", "S", "S", "S", "S", "Zr", "Zr", "S", "S", "S", "S", "S", "S", "Zr", "Zr", "S", "S", "S", "S", "S", "S", "Zr", "Zr", "S", "S", "S", "S", "S", "S", "Zr", "Zr", "S", "S", "S", "S", "S", "S", "Te", "Te", "Te", "Te", "Te", "Te", "Te", "Te", "Te", "Te", "Te", "Te", "Te", "Te", "Ir", "Ir", "Ir", "Ir", "Ir", "Ir", "Ir", "Ir", "Ir", "Ir", "Ir", "Ir", "Ir", "Ir", "Te", "Te", "Te", "Te", "Te", "Te", "Te", "Te", "Te", "Te", "Te", "Te", "Te", "Te", "Te", "Te", "Te", "Te", "Te", "Te", "Te", "Te", "Te", "Te", "Te", "Te", "Te", "Te", "Ir", "Ir", "Ir", "Ir", "Ir", "Ir", "Ir", "Ir", "Ir", "Ir", "Ir", "Ir", "Ir", "Ir", "Te", "Te", "Te", "Te", "Te", "Te", "Te", "Te", "Te", "Te", "Te", "Te", "Te", "Te"], "positions_A": [[-28.1, 5.993, 23.002], [-26.276, 8.571, 20.22], [-28.084, 7.536, 18.625], [-26.282, 7.026, 24.57], [-28.093, 9.607, 18.639], [-26.276, 10.117, 24.57], [-28.091, 8.57, 22.078], [-26.282, 11.151, 21.122], [-28.097, 11.149, 23.004], [-26.29, 13.728, 20.226], [-28.097, 12.7, 18.624], [-26.279, 12.183, 24.569], [-28.141, 14.768, 18.66], [-26.281, 15.269, 24.57], [-28.104, 13.724, 22.078], [-26.282, 16.304, 21.126], [-24.463, 5.995, 22.999], [-22.644, 8.58, 20.218], [-24.447, 7.533, 18.634], [-22.645, 7.027, 24.566], [-24.467, 9.602, 18.62], [-22.642, 10.122, 24.562], [-24.459, 8.574, 22.074], [-22.648, 11.156, 21.112], [-24.462, 11.153, 22.995], [-22.65, 13.736, 20.206], [-24.457, 12.701, 18.62], [-22.645, 12.188, 24.56], [-24.504, 14.768, 18.629], [-22.644, 15.27, 24.564], [-24.462, 13.728, 22.068], [-22.649, 16.308, 21.118], [-20.829, 5.996, 22.99], [-19.009, 8.582, 20.22], [-20.827, 7.526, 18.656], [-19.014, 7.026, 24.56], [-20.824, 9.595, 18.611], [-19.014, 10.123, 24.559], [-20.826, 8.578, 22.073], [-19.011, 11.157, 21.109], [-20.828, 11.156, 22.987], [-19.017, 13.735, 20.192], [-20.83, 12.694, 18.61], [-19.016, 12.189, 24.558], [-20.856, 14.762, 18.597], [-19.014, 15.27, 24.56], [-20.828, 13.731, 22.055], [-19.013, 16.308, 21.112], [-17.197, 5.994, 22.988], [-15.373, 8.575, 20.225], [-17.203, 7.537, 18.65], [-15.385, 7.024, 24.564], [-17.171, 9.604, 18.631], [-15.382, 10.118, 24.566], [-17.193, 8.575, 22.075], [-15.376, 11.151, 21.119], [-17.196, 11.154, 22.99], [-15.389, 13.724, 20.201], [-17.199, 12.696, 18.598], [-15.383, 12.184, 24.564], [-17.205, 14.764, 18.599], [-15.384, 15.268, 24.563], [-17.202, 13.729, 22.055], [-15.375, 16.303, 21.116], [-13.564, 5.993, 22.998], [-11.735, 8.566, 20.225], [-13.567, 7.557, 18.618], [-11.747, 7.024, 24.57], [-13.536, 9.625, 18.668], [-11.744, 10.115, 24.572], [-13.554, 8.569, 22.079], [-11.739, 11.146, 21.128], [-13.561, 11.149, 23.0], [-11.76, 13.717, 20.227], [-13.563, 12.686, 18.61], [-11.746, 12.181, 24.57], [-13.573, 14.752, 18.628], [-11.748, 15.267, 24.57], [-13.574, 13.723, 22.071], [-11.745, 16.3, 21.125], [-2.632, 7.598, 15.129], [-1.167, 3.764, 15.195], [-0.16, 0.311, 15.329], [-6.649, 8.08, 15.105], [-5.007, 4.322, 15.195], [-4.164, 0.833, 15.442], [-10.582, 8.687, 15.169], [-8.749, 4.956, 15.417], [-8.035, 1.341, 15.534], [-14.359, 9.756, 15.194], [-12.728, 5.971, 15.431], [-11.607, 2.383, 15.273], [-16.806, 6.956, 15.189], [-15.42, 3.242, 15.199], [-4.794, 6.646, 13.861], [-3.272, 2.729, 13.84], [-2.369, 10.036, 13.917], [-8.851, 7.068, 13.86], [-7.188, 3.296, 13.961], [-6.295, 10.514, 13.954], [-12.832, 8.004, 13.798], [-10.897, 4.651, 13.969], [-10.051, 0.672, 13.929], [-16.619, 9.266, 13.848], [-14.851, 5.59, 13.926], [-13.717, 1.681, 13.849], [-0.809, 6.083, 13.898], [-17.513, 2.337, 13.788], [-2.968, 5.164, 12.597], [-1.452, 1.643, 12.341], [-0.624, 8.408, 12.578], [-6.941, 5.662, 12.592], [-5.429, 2.15, 12.385], [-4.481, 8.984, 12.582], [-10.981, 6.709, 12.344], [-9.418, 2.875, 12.553], [-8.37, 9.449, 12.56], [-14.984, 7.719, 12.367], [-13.168, 3.956, 12.608], [-12.178, -0.008, 12.512], [-17.107, 4.703, 12.623], [-15.79, 1.021, 12.344], [-2.596, 7.364, 9.775], [-1.298, 3.682, 9.775], [0.0, 0.0, 9.775], [-6.49, 8.1, 9.775], [-5.192, 4.418, 9.775], [-3.894, 0.736, 9.775], [-10.385, 8.837, 9.775], [-9.087, 5.155, 9.775], [-7.788, 1.473, 9.775], [-14.279, 9.573, 9.775], [-12.981, 5.891, 9.775], [-11.683, 2.209, 9.775], [-16.875, 6.628, 9.775], [-15.577, 2.946, 9.775], [-4.76, 6.628, 8.427], [-3.462, 2.946, 8.427], [-2.164, 9.573, 8.427], [-8.654, 7.364, 8.427], [-7.356, 3.682, 8.427], [-6.058, 10.31, 8.427], [-12.548, 8.1, 8.427], [-11.25, 4.418, 8.427], [-9.952, 0.736, 8.427], [-16.442, 8.837, 8.427], [-15.144, 5.155, 8.427], [-13.846, 1.473, 8.427], [-0.865, 5.891, 8.427], [-17.74, 2.209, 8.427], [-3.029, 5.155, 7.0], [-1.731, 1.473, 7.0], [-0.433, 8.1, 7.0], [-6.923, 5.891, 7.0], [-5.625, 2.209, 7.0], [-4.327, 8.837, 7.0], [-10.817, 6.628, 7.0], [-9.519, 2.946, 7.0], [-8.221, 9.573, 7.0], [-14.712, 7.364, 7.0], [-13.414, 3.682, 7.0], [-12.116, 0.0, 7.0], [-17.308, 4.418, 7.0], [-16.01, 0.736, 7.0]]}, "structure_after_dft": {"cell_A": [[0.0, 10.31, 0.0], [-18.173, 0.0, 0.0], [0.0, 0.0, 31.572]], "symbols": ["Zr", "Zr", "S", "S", "S", "S", "S", "S", "Zr", "Zr", "S", "S", "S", "S", "S", "S", "Zr", "Zr", "S", "S", "S", "S", "S", "S", "Zr", "Zr", "S", "S", "S", "S", "S", "S", "Zr", "Zr", "S", "S", "S", "S", "S", "S", "Zr", "Zr", "S", "S", "S", "S", "S", "S", "Zr", "Zr", "S", "S", "S", "S", "S", "S", "Zr", "Zr", "S", "S", "S", "S", "S", "S", "Zr", "Zr", "S", "S", "S", "S", "S", "S", "Zr", "Zr", "S", "S", "S", "S", "S", "S", "Te", "Te", "Te", "Te", "Te", "Te", "Te", "Te", "Te", "Te", "Te", "Te", "Te", "Te", "Ir", "Ir", "Ir", "Ir", "Ir", "Ir", "Ir", "Ir", "Ir", "Ir", "Ir", "Ir", "Ir", "Ir", "Te", "Te", "Te", "Te", "Te", "Te", "Te", "Te", "Te", "Te", "Te", "Te", "Te", "Te", "Te", "Te", "Te", "Te", "Te", "Te", "Te", "Te", "Te", "Te", "Te", "Te", "Te", "Te", "Ir", "Ir", "Ir", "Ir", "Ir", "Ir", "Ir", "Ir", "Ir", "Ir", "Ir", "Ir", "Ir", "Ir", "Te", "Te", "Te", "Te", "Te", "Te", "Te", "Te", "Te", "Te", "Te", "Te", "Te", "Te"], "positions_A": [[-28.1, 5.986, 23.018], [-26.273, 8.564, 20.247], [-28.086, 7.533, 18.667], [-26.281, 7.023, 24.584], [-28.096, 9.603, 18.689], [-26.272, 10.109, 24.582], [-28.09, 8.562, 22.123], [-26.283, 11.142, 21.139], [-28.096, 11.14, 23.019], [-26.292, 13.719, 20.252], [-28.099, 12.699, 18.664], [-26.276, 12.18, 24.58], [-28.146, 14.769, 18.726], [-26.278, 15.262, 24.583], [-28.104, 13.715, 22.124], [-26.285, 16.297, 21.146], [-24.464, 5.99, 23.012], [-22.637, 8.576, 20.248], [-24.445, 7.517, 18.699], [-22.646, 7.024, 24.58], [-24.463, 9.587, 18.649], [-22.644, 10.115, 24.574], [-24.459, 8.57, 22.116], [-22.646, 11.151, 21.13], [-24.462, 11.146, 23.006], [-22.653, 13.732, 20.233], [-24.457, 12.695, 18.663], [-22.646, 12.186, 24.573], [-24.503, 14.765, 18.676], [-22.646, 15.263, 24.577], [-24.464, 13.722, 22.11], [-22.648, 16.302, 21.14], [-20.83, 5.991, 23.008], [-19.002, 8.577, 20.259], [-20.819, 7.503, 18.738], [-19.014, 7.022, 24.581], [-20.808, 9.571, 18.636], [-19.018, 10.116, 24.579], [-20.828, 8.574, 22.122], [-19.011, 11.152, 21.134], [-20.829, 11.151, 23.004], [-19.019, 13.729, 20.225], [-20.832, 12.682, 18.663], [-19.016, 12.187, 24.577], [-20.846, 14.752, 18.634], [-19.017, 15.262, 24.579], [-20.832, 13.727, 22.099], [-19.01, 16.3, 21.14], [-17.197, 5.987, 23.013], [-15.366, 8.562, 20.268], [-17.2, 7.518, 18.722], [-15.381, 7.019, 24.588], [-17.152, 9.587, 18.681], [-15.383, 10.11, 24.588], [-17.191, 8.568, 22.131], [-15.378, 11.142, 21.15], [-17.197, 11.147, 23.013], [-15.391, 13.713, 20.242], [-17.207, 12.675, 18.661], [-15.38, 12.18, 24.586], [-17.193, 14.746, 18.633], [-15.385, 15.258, 24.587], [-17.207, 13.723, 22.105], [-15.376, 16.292, 21.147], [-13.563, 5.983, 23.022], [-11.733, 8.552, 20.258], [-13.568, 7.561, 18.647], [-11.743, 7.018, 24.589], [-13.533, 9.628, 18.738], [-11.74, 10.106, 24.59], [-13.55, 8.558, 22.133], [-11.742, 11.134, 21.152], [-13.561, 11.139, 23.022], [-11.761, 13.702, 20.264], [-13.574, 12.688, 18.657], [-11.741, 12.177, 24.587], [-13.572, 14.758, 18.7], [-11.743, 15.258, 24.589], [-13.576, 13.714, 22.123], [-11.748, 16.29, 21.151], [-2.678, 7.436, 15.142], [-1.194, 3.635, 15.202], [-0.224, 0.122, 15.332], [-6.667, 7.972, 15.111], [-5.058, 4.223, 15.212], [-4.176, 0.699, 15.378], [-10.59, 8.619, 15.181], [-8.841, 4.876, 15.369], [-8.009, 1.251, 15.435], [-14.4, 9.65, 15.199], [-12.792, 5.859, 15.369], [-11.651, 2.235, 15.228], [-16.858, 6.837, 15.177], [-15.468, 3.084, 15.204], [-4.822, 6.532, 13.845], [-3.313, 2.668, 13.832], [-2.39, 9.827, 13.877], [-8.86, 7.013, 13.837], [-7.235, 3.29, 13.917], [-6.288, 10.349, 13.877], [-12.83, 7.946, 13.787], [-10.992, 4.519, 13.915], [-10.055, 0.575, 13.9], [-16.65, 9.158, 13.822], [-14.944, 5.436, 13.889], [-13.78, 1.565, 13.81], [-0.841, 5.944, 13.883], [-17.58, 2.152, 13.823], [-2.987, 5.054, 12.57], [-1.511, 1.499, 12.349], [-0.626, 8.257, 12.54], [-6.964, 5.615, 12.551], [-5.464, 2.078, 12.395], [-4.498, 8.834, 12.523], [-11.013, 6.628, 12.352], [-9.451, 2.782, 12.536], [-8.387, 9.362, 12.518], [-15.003, 7.604, 12.378], [-13.241, 3.82, 12.557], [-12.201, -0.082, 12.501], [-17.167, 4.519, 12.603], [-15.843, 0.893, 12.327], [-2.596, 7.364, 9.742], [-1.298, 3.682, 9.742], [0.0, 0.0, 9.742], [-6.49, 8.1, 9.742], [-5.192, 4.418, 9.742], [-3.894, 0.736, 9.742], [-10.385, 8.837, 9.742], [-9.087, 5.155, 9.742], [-7.788, 1.473, 9.742], [-14.279, 9.573, 9.742], [-12.981, 5.891, 9.742], [-11.683, 2.209, 9.742], [-16.875, 6.628, 9.742], [-15.577, 2.946, 9.742], [-4.76, 6.628, 8.391], [-3.462, 2.946, 8.391], [-2.164, 9.573, 8.391], [-8.654, 7.364, 8.391], [-7.356, 3.682, 8.391], [-6.058, 10.31, 8.391], [-12.548, 8.1, 8.391], [-11.25, 4.418, 8.391], [-9.952, 0.736, 8.391], [-16.442, 8.837, 8.391], [-15.144, 5.155, 8.391], [-13.846, 1.473, 8.391], [-0.865, 5.891, 8.391], [-17.74, 2.209, 8.391], [-3.029, 5.155, 6.97], [-1.731, 1.473, 6.97], [-0.433, 8.1, 6.97], [-6.923, 5.891, 6.97], [-5.625, 2.209, 6.97], [-4.327, 8.837, 6.97], [-10.817, 6.628, 6.97], [-9.519, 2.946, 6.97], [-8.221, 9.573, 6.97], [-14.712, 7.364, 6.97], [-13.414, 3.682, 6.97], [-12.116, 0.0, 6.97], [-17.308, 4.418, 6.97], [-16.01, 0.736, 6.97]]}}], "notes_on_the_results": {"notes": ["the contact's top layer has distorted, by up to 0.40 Å, as in a charge density wave that fits this cell or by the sheet's pull, while the slab's bottom was held flat, so the barriers include any change that this makes in the contact"]}, "run_times": ["starting structure from the learned potential PET-MAD (164 atoms): 132 s on 16 vCPUs (Intel Xeon).", "r²SCAN+rVV10 relaxation in our DFT code (164 atoms): 1,998 s on 60 vCPUs (AMD EPYC).", "r²SCAN+rVV10 single point in our DFT code (164 atoms): 274 s on 60 vCPUs (AMD EPYC).", "r²SCAN+rVV10 single points on the whole and its two parts in our DFT code (164 atoms): 721 s on 60 vCPUs (Intel Xeon).", "single point in r²SCAN+rVV10, in our DFT code (84 atoms): 223 s on 16 vCPUs (Intel Xeon)."]}